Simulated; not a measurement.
{"material": "amorphous Ga₀.₉Nb₀.₁O₁.₆ on Si", "family": "amorphous insulators on silicon, germanium and other cubic channels", "design": {"channel": "Si", "host": "Ga", "guest": "Nb", "share": 0.1, "nitrogen": 0}, "what": "one cell of amorphous Ga₀.₉Nb₀.₁O₁.₆", "formula": "Ga41Nb5O74", "method": "Quenched from the melt with the learned potential PET-MAD, which also gave the vibrations, and relaxed with its cell in r²SCAN (our DFT code). The gap with vibrations is from one snapshot, so its difference from the gap at rest is noisy. A gap is at Γ. It passes over one filled level for every 20 anions, and up to as many empty ones that are spread over fewer than ten atoms. The optical permittivity is from r²SCAN in VASP.", "check_against_measurements": {"summary": "This method failed its check, against internal photoemission from one group on 12 channels and photoemission from seven groups on silicon. Between channels, a change in the insulator's conduction edge over the channel's valence edge was 0.68 eV off (root mean square), where 0.5 was allowed and predicting no change gives 0.70. A change of insulator was 0.69 eV off for electrons, against 0.64, and 0.87 for holes, against 0.92. Without silica, both were about twice as far off as predicting no change. Against internal photoemission, the conduction edges of insulators other than silica lay 0.5 eV too low on silicon, on average, and 0.5 eV too high on germanium. Barriers for holes were 0.7 eV too high on average, and Al₂O₃'s and HfO₂'s on silicon 0.9 to 2.3 eV too high. Nine of the alloy channels weren't compared, SiGe among them. The channel's gap, which the barrier for electrons subtracts, is unchecked, as are the density, the permittivity and the bonds.", "properties": {}}, "caveats": ["By our own rule, a cell is partly crystallised if its cations' strongest Bragg peak is over half a perfect crystal's. Glassy ones have 0.15 to 0.4 of it, and some lie between.", "The hybrid's gaps of these glasses can miss those of real films by about 2 eV either way. Silica's is 9.9 eV against a measured 8.9 (Afanas'ev and Stesmans, 2000)."], "quench_ps": 13.8, "partly_crystallised": false, "density_g_cm3": 4.644, "optical_permittivity_zz": 3.298, "gap_ev": {"r2scan": 3.113, "hse06": 4.245, "dielectric_dependent_pbe0": 5.518, "dielectric_dependent_pbe0_with_vibrations": 5.263}, "cations": {"Ga": {"anions_around": 4.512, "median_bond_angstrom": 1.883}, "Nb": {"anions_around": 5.0, "median_bond_angstrom": 1.881}}, "largest_force_left_ev_angstrom": 0.034, "structure_from_learned_potential": {"lattice_angstrom": [[11.762, 0.0, 0.0], [0.0, 11.762, 0.0], [0.0, 0.0, 11.762]], "sites_fractional": [["O", 0.4919, 0.9072, 0.4268], ["O", 0.7579, 0.0498, 0.7626], ["O", 0.895, 0.8965, 0.7296], ["O", 0.4606, 0.8016, 0.6886], ["O", 0.7152, 0.7667, 0.0809], ["O", 0.755, 0.3184, 0.4236], ["O", 0.6319, 0.2277, 0.8857], ["Ga", 0.5008, 0.2468, 0.529], ["O", 0.5437, 0.178, 0.1054], ["O", 0.4296, 0.8717, 0.1792], ["O", 0.3878, 0.1334, 0.5413], ["O", 0.9873, 0.033, 0.2938], ["O", 0.9746, 0.2244, 0.4463], ["O", 0.988, 0.1174, 0.7996], ["Ga", 0.9928, 0.5232, 0.2151], ["O", 0.0509, 0.7502, 0.8738], ["Ga", 0.0037, 0.7874, 0.7348], ["Ga", 0.1702, 0.9718, 0.6218], ["O", 0.8825, 0.6388, 0.2161], ["Nb", 0.552, 0.8793, 0.2814], ["O", 0.1912, 0.3887, 0.4762], ["Ga", 0.9213, 0.7284, 0.4846], ["Ga", 0.6112, 0.3925, 0.3749], ["Ga", 0.9813, 0.0511, 0.944], ["Ga", 0.4581, 0.5424, 0.9211], ["Nb", 0.5076, 0.1344, 0.9559], ["Ga", 0.646, 0.7027, 0.9606], ["O", 0.2221, 0.7741, 0.0729], ["O", 0.8711, 0.9455, 0.9651], ["Ga", 0.0852, 0.1102, 0.1968], ["Ga", 0.2214, 0.7083, 0.2197], ["Ga", 0.9021, 0.0468, 0.68], ["O", 0.2325, 0.3597, 0.0458], ["O", 0.6569, 0.4156, 0.7467], ["Nb", 0.9205, 0.4758, 0.9392], ["Nb", 0.1008, 0.2944, 0.3871], ["Ga", 0.2484, 0.4034, 0.6305], ["O", 0.2761, 0.4249, 0.8052], ["O", 0.1873, 0.1612, 0.3978], ["O", 0.1201, 0.9706, 0.9466], ["Ga", 0.1717, 0.7685, 0.487], ["O", 0.6248, 0.0154, 0.2618], ["Ga", 0.7809, 0.9153, 0.8431], ["O", 0.5211, 0.6702, 0.4806], ["O", 0.0633, 0.6473, 0.4764], ["Ga", 0.4504, 0.8094, 0.5341], ["O", 0.3352, 0.6591, 0.3128], ["O", 0.3874, 0.0773, 0.2837], ["O", 0.1225, 0.8231, 0.6337], ["Ga", 0.8095, 0.4144, 0.6949], ["Ga", 0.767, 0.211, 0.5306], ["O", 0.315, 0.7218, 0.5379], ["Ga", 0.9605, 0.0578, 0.4466], ["Ga", 0.0936, 0.2345, 0.8004], ["O", 0.4076, 0.3167, 0.65], ["O", 0.3591, 0.5196, 0.5807], ["O", 0.8939, 0.4513, 0.5649], ["O", 0.0264, 0.3339, 0.9009], ["Ga", 0.0237, 0.878, 0.2777], ["O", 0.4768, 0.4734, 0.3332], ["O", 0.6127, 0.5487, 0.9601], ["Ga", 0.088, 0.8278, 0.9999], ["Ga", 0.69, 0.186, 0.7481], ["O", 0.2714, 0.6762, 0.8079], ["O", 0.4698, 0.3824, 0.9371], ["O", 0.7176, 0.484, 0.3027], ["O", 0.2047, 0.189, 0.9049], ["Ga", 0.6372, 0.3942, 0.909], ["Ga", 0.5016, 0.8576, 0.836], ["O", 0.9382, 0.863, 0.4125], ["O", 0.5644, 0.4042, 0.528], ["O", 0.0981, 0.5453, 0.9478], ["O", 0.8273, 0.0681, 0.5309], ["O", 0.788, 0.3928, 0.9529], ["Ga", 0.3242, 0.744, 0.9512], ["O", 0.1343, 0.5159, 0.673], ["O", 0.5549, 0.9989, 0.9002], ["Ga", 0.3263, 0.1759, 0.6869], ["O", 0.818, 0.2581, 0.6795], ["Ga", 0.3163, 0.3151, 0.9114], ["O", 0.6232, 0.1812, 0.6036], ["O", 0.9827, 0.4351, 0.3419], ["Ga", 0.8642, 0.7353, 0.0878], ["O", 0.6451, 0.7543, 0.2948], ["O", 0.924, 0.6876, 0.6417], ["O", 0.012, 0.1518, 0.0617], ["Nb", 0.4088, 0.5767, 0.4265], ["O", 0.3593, 0.0708, 0.0246], ["Ga", 0.309, 0.0666, 0.4217], ["O", 0.4858, 0.7305, 0.9366], ["O", 0.4054, 0.1846, 0.836], ["Ga", 0.1779, 0.5499, 0.8188], ["O", 0.1855, 0.2581, 0.6737], ["Ga", 0.3296, 0.9942, 0.1582], ["O", 0.5418, 0.2461, 0.3695], ["O", 0.3369, 0.5877, 0.012], ["O", 0.8171, 0.6235, 0.4369], ["O", 0.1796, 0.989, 0.1885], ["O", 0.1504, 0.7976, 0.3259], ["O", 0.2502, 0.9385, 0.4897], ["O", 0.0366, 0.042, 0.584], ["Ga", 0.5126, 0.4425, 0.6703], ["Ga", 0.3686, 0.6599, 0.6869], ["Ga", 0.0795, 0.2985, 0.0513], ["Ga", 0.2596, 0.0293, 0.8964], ["O", 0.8751, 0.6216, 0.9809], ["Ga", 0.5301, 0.1431, 0.2557], ["O", 0.6661, 0.8091, 0.8406], ["O", 0.9833, 0.4242, 0.0945], ["Ga", 0.7444, 0.6375, 0.2991], ["O", 0.1433, 0.5732, 0.1885], ["O", 0.913, 0.4939, 0.7784], ["O", 0.108, 0.2652, 0.2197], ["Ga", 0.2062, 0.5126, 0.0566], ["Ga", 0.0052, 0.5563, 0.6028], ["O", 0.3457, 0.8891, 0.887], ["O", 0.2579, 0.0386, 0.7307], ["Ga", 0.8431, 0.4528, 0.4143], ["O", 0.4746, 0.5641, 0.7611], ["O", 0.9918, 0.8221, 0.1289]]}, "structure_after_r2scan": {"lattice_angstrom": [[11.491, -0.064, 0.066], [-0.064, 12.278, -0.153], [0.066, -0.153, 11.426]], "sites_fractional": [["O", 0.5084, 0.8795, 0.4238], ["O", 0.7527, 0.0467, 0.7501], ["O", 0.8988, 0.8994, 0.7388], ["O", 0.4486, 0.808, 0.6781], ["O", 0.7325, 0.7778, 0.0475], ["O", 0.7615, 0.3136, 0.4094], ["O", 0.6303, 0.2313, 0.8804], ["Ga", 0.5076, 0.2525, 0.5272], ["O", 0.5535, 0.1683, 0.1039], ["O", 0.4491, 0.8774, 0.1698], ["O", 0.3876, 0.145, 0.541], ["O", 0.9876, 0.0212, 0.3045], ["O", 0.9834, 0.2428, 0.4595], ["O", 0.9824, 0.1182, 0.8024], ["Ga", 0.9821, 0.5286, 0.2131], ["O", 0.0431, 0.7552, 0.8905], ["Ga", 0.0024, 0.7894, 0.7465], ["Ga", 0.1802, 0.9621, 0.6333], ["O", 0.8744, 0.6353, 0.2446], ["Nb", 0.5728, 0.8786, 0.2763], ["O", 0.2116, 0.3754, 0.4657], ["Ga", 0.9067, 0.709, 0.495], ["Ga", 0.6052, 0.3848, 0.3591], ["Ga", 0.9701, 0.0607, 0.9532], ["Ga", 0.46, 0.5529, 0.9179], ["Nb", 0.5112, 0.1352, 0.9503], ["Ga", 0.6436, 0.7107, 0.9415], ["O", 0.2178, 0.7789, 0.076], ["O", 0.8444, 0.9776, 0.9756], ["Ga", 0.0953, 0.101, 0.2122], ["Ga", 0.2128, 0.7134, 0.221], ["Ga", 0.9044, 0.0388, 0.6766], ["O", 0.2366, 0.3693, 0.0492], ["O", 0.6516, 0.4205, 0.7451], ["Nb", 0.9248, 0.4649, 0.9487], ["Nb", 0.0933, 0.3168, 0.3773], ["Ga", 0.2554, 0.3992, 0.6274], ["O", 0.2832, 0.426, 0.8021], ["O", 0.1612, 0.1374, 0.3917], ["O", 0.1064, 0.9735, 0.9465], ["Ga", 0.1574, 0.7409, 0.4932], ["O", 0.6398, 0.0153, 0.2697], ["Ga", 0.7711, 0.9257, 0.8468], ["O", 0.5531, 0.6364, 0.4177], ["O", 0.0504, 0.6299, 0.4836], ["Ga", 0.4015, 0.8515, 0.5335], ["O", 0.3381, 0.6528, 0.2883], ["O", 0.3942, 0.0709, 0.287], ["O", 0.1272, 0.8199, 0.6363], ["Ga", 0.8061, 0.4104, 0.6996], ["Ga", 0.7822, 0.2158, 0.5228], ["O", 0.3167, 0.7187, 0.5196], ["Ga", 0.0019, 0.0871, 0.4525], ["Ga", 0.0891, 0.2303, 0.8015], ["O", 0.4093, 0.3262, 0.645], ["O", 0.3705, 0.5265, 0.5669], ["O", 0.891, 0.4466, 0.567], ["O", 0.0217, 0.3275, 0.9054], ["Ga", 0.0021, 0.8693, 0.2993], ["O", 0.4588, 0.4505, 0.3183], ["O", 0.6177, 0.5623, 0.9524], ["Ga", 0.0805, 0.8405, 0.0155], ["Ga", 0.6951, 0.1817, 0.7428], ["O", 0.2671, 0.6763, 0.7947], ["O", 0.4717, 0.399, 0.9425], ["O", 0.7111, 0.4819, 0.298], ["O", 0.1977, 0.1954, 0.9177], ["Ga", 0.6324, 0.401, 0.9085], ["Ga", 0.4917, 0.8623, 0.8307], ["O", 0.9162, 0.8371, 0.4274], ["O", 0.5768, 0.4008, 0.5201], ["O", 0.0979, 0.5383, 0.9403], ["O", 0.8517, 0.0824, 0.5258], ["O", 0.7826, 0.3918, 0.9541], ["Ga", 0.3137, 0.7448, 0.9446], ["O", 0.1395, 0.5086, 0.6643], ["O", 0.5466, 0.0055, 0.8808], ["Ga", 0.3264, 0.1819, 0.6908], ["O", 0.8212, 0.2622, 0.6818], ["Ga", 0.3214, 0.3244, 0.9137], ["O", 0.6304, 0.1827, 0.5932], ["O", 0.984, 0.4361, 0.3425], ["Ga", 0.8557, 0.7185, 0.1115], ["O", 0.6774, 0.7644, 0.2724], ["O", 0.9224, 0.6846, 0.6592], ["O", 0.0148, 0.1507, 0.0781], ["Nb", 0.4131, 0.5714, 0.4005], ["O", 0.361, 0.0719, 0.0222], ["Ga", 0.3033, 0.0801, 0.4216], ["O", 0.4792, 0.7357, 0.9281], ["O", 0.4039, 0.202, 0.8395], ["Ga", 0.1874, 0.5468, 0.8132], ["O", 0.1861, 0.2585, 0.6752], ["Ga", 0.3409, 0.9877, 0.1551], ["O", 0.5399, 0.2441, 0.3623], ["O", 0.3289, 0.5938, 0.003], ["O", 0.7947, 0.607, 0.4628], ["O", 0.1871, 0.9842, 0.1808], ["O", 0.1439, 0.7969, 0.34], ["O", 0.2824, 0.9485, 0.5043], ["O", 0.052, 0.0331, 0.5911], ["Ga", 0.5127, 0.4529, 0.6581], ["Ga", 0.3751, 0.663, 0.6727], ["Ga", 0.0906, 0.2874, 0.0521], ["Ga", 0.2514, 0.0308, 0.9053], ["O", 0.8881, 0.5977, 0.0162], ["Ga", 0.5419, 0.1324, 0.2571], ["O", 0.657, 0.8205, 0.8264], ["O", 0.993, 0.4159, 0.1021], ["Ga", 0.7054, 0.6316, 0.3342], ["O", 0.1339, 0.5814, 0.1888], ["O", 0.917, 0.4921, 0.7807], ["O", 0.1258, 0.2597, 0.2241], ["Ga", 0.202, 0.5146, 0.0581], ["Ga", 0.9934, 0.55, 0.6282], ["O", 0.3335, 0.8885, 0.8891], ["O", 0.2633, 0.0451, 0.7395], ["Ga", 0.8327, 0.4521, 0.4162], ["O", 0.4785, 0.573, 0.7533], ["O", 0.9799, 0.8192, 0.1439]]}, "run_times": ["r²SCAN and HSE06 on the channel's crystal in our DFT code (8 atoms): 26 s on 16 vCPUs (Intel Xeon).", "melt, quench and vibrations of the glass with PET-MAD, 6 runs (120 atoms): 2,551 to 3,313 s each on 4 vCPUs (AMD EPYC).", "r²SCAN relaxation of the glass in our DFT code, 6 runs (120 atoms): 232 to 789 s each on 16 vCPUs (AMD EPYC, Intel Xeon).", "levels of the glass in our DFT code, once with HSE06 and twice with dielectric-dependent PBE0, 6 runs (120 atoms): 422 to 808 s each on 16 vCPUs (AMD EPYC, Intel Xeon).", "melt and quench of the insulator on the channel with PET-MAD, 10 runs (234 atoms): 780 to 1,515 s each on 16 vCPUs (AMD EPYC, Intel Xeon).", "r²SCAN relaxation of the stack in our DFT code, 10 runs (234 atoms): 126 to 270 s each on 16 vCPUs (AMD EPYC, Intel Xeon)."]}